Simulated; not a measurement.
{"formula": "MgHfCo2", "space_group": "P4/mmm", "property": "magnetic ground state among collinear orders", "method": {"name": "r²SCAN", "program": "dft", "known_error": "On metals of V to Ni other than oxides and halides in our tests, it told rightly whether a magnet has a net moment or is an antiferromagnet in 82 of 96, made strong magnets' net moments 14% too large on average, and gave moments to 13 of 22 that have no magnetic order. Its competing phases and elements may have used any of our builds. Put on one zero, their energies agreed within 0.13 meV per atom in nine of ten, but about one magnetic run in fifty ended in another state."}, "notes": ["The moments are spins alone, and a site's is that within a sphere whose radius is about 0.4 of its atom's shortest bond.", "The values with spin–orbit coupling rest on a further run, with no atom moved and the spins started along c. All the others leave it out.", "r²SCAN puts the magnetic metals Cr, Fe and Co too low in energy beside many of their compounds, so one that has been made can seem unstable, most of all where that element is among its competing phases.", "Plain r²SCAN's moments in the antiferromagnetic metals that we tested were about right where the measured ones are large, but 1 to 2 μB too high where those are about 2 μB or less. Plain r²SCAN also gives moments, small or large, to many metals that have no magnetic order."], "caution": "Some of these results are doubtful; see the notes after them.", "values": {"magnetic_order": "antiferromagnetic", "kind_of_order_is_decided_in_this_method": true, "net_moment_μB_per_formula_unit": 0.0, "site_moments_μB": {"Co": [1.11, -1.11]}, "with_spin_orbit": {"sizes_of_spin_moments_μB": {"Co": 1.11}}, "without_it_on_the_same_k_points": {"sizes_of_spin_moments_μB": {"Co": 1.11}}, "list_of_orders": [{"order": "the ground state's order (spins opposed in half of the Co–Co pairs at 3.04 Å, none at 3.09 Å, all at 4.30 Å and half at 4.34 Å)", "energy_meV_per_magnetic_atom": -65}, {"order": "spins opposed in none of the Co–Co pairs at 3.04 Å, all at 3.09 Å, none at 4.30 Å and all at 4.34 Å", "energy_meV_per_magnetic_atom": -51}, {"order": "spins opposed in half of the Co–Co pairs at 3.04 Å, none at 3.09 Å, half at 4.30 Å and half at 4.34 Å (0.8 μB on Co)", "energy_meV_per_magnetic_atom": -18.0}, {"order": "parallel spins (0.2 μB on Hf and 0.6 μB on Co)", "energy_meV_per_magnetic_atom": 0}]}, "structure": {"cell": {"a": 4.324, "c": 3.127}, "sites": [["Mg", "1a", 0, 0, 0], ["Hf", "1c", 0.5, 0.5, 0], ["Co", "2e", 0, 0.5, 0.5]], "relaxed_in": "r²SCAN", "starting_structure": "a calculated one from the Alexandria database"}, "ground_state": {"method": "r²SCAN", "program": "dft", "energy_above_hull_meV_per_atom": 118}, "notes_on_the_results": {"notes": ["By their coarse meshes of k-points, the list's energies can be several meV off.", "Another structure of this formula, one built by analogy with a form of MgHfRh₂, in space group Fm-3m, lies 40 meV per atom below the crystal.", "Spins are opposed in half of the Co–Co pairs at 3.06 Å and in none at 3.13 Å. The spins form alternating (110) layers, 3.1 Å apart.", "This is the lowest state found from ten collinear starts. The list's distances and energies, per Co, are from rougher runs with fewer k-points, on the structure relaxed from parallel spins. With the two compared states relaxed and with the full k-points, this state lies 74 meV per Co below parallel spins. The list leaves out further states, from −17.4 up.", "In its magnetic order, a distortion strains the crystal by up to 1.1%, which is averaged out in the structure that is given."]}}